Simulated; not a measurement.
{"material": "amorphous Al₀.₅Y₀.₅O₁.₂₉N₀.₁₄ on GaN", "family": "amorphous insulators on GaN and silicon carbide", "design": {"channel": "GaN", "host": "Al", "guest": "Y", "share": 0.5, "nitrogen": 0.1}, "what": "one periodic stack of amorphous Al₀.₅Y₀.₅O₁.₂₉N₀.₁₄ and GaN(0001), with two interfaces", "formula": "Al24Ga120Y24H18N128O69", "method": "Quenched from the melt with the learned potential PET-MAD, and partly relaxed in r²SCAN with the channel's inner planes held. The barriers use this stack's line-up, HSE06 edges for the channel, and dielectric-dependent PBE0 edges for the vibrating glass. The channel is two mirrored halves, whose backs are capped with hydrogen and face each other across a gap.", "check_against_measurements": {"summary": "Barriers for holes were compared with 18 photoemission values from three groups, mostly of simple oxides on GaN. A change of insulator within one group's values was 0.63 eV off, against 1.03 eV for predicting no change, but among the metal oxides alone it was hardly better than predicting no change. Barriers for electrons failed the same check (1.6 eV off, no better than no change), and oxynitrides, the interface's own dipole and the other properties are unchecked.", "properties": {"barrier for holes": {"bar": "missed, with an error in a change of 0.63 eV, where 0.5 was allowed and predicting no change gives 1.03", "least_change_taken_as_resolved": "0.65 eV"}}, "failed": {"barrier for electrons": "an error in a change of 1.63 eV, against a bar of 0.50 and 1.60 for predicting no change"}}, "known_limit": "Against 12 measured cases on GaN and SiC, ten of this method's conduction edges were within about 0.8 eV, as often high as low. MgO's was about 3 eV too low, and that of an oxide of Al and Ti 1.5 eV too high. So a change in the barrier for electrons between insulators was no better than predicting none.", "caveats": ["By our own rule, a cell is partly crystallised if its cations' strongest Bragg peak is over half a perfect crystal's. Glassy ones have 0.15 to 0.4 of it, and some lie between.", "The hybrid's gaps of these glasses can miss those of real films by about 2 eV either way. Silica's is 9.9 eV against a measured 8.9 (Afanas'ev and Stesmans, 2000), and MgO's barriers on GaN are 2.3 eV for holes and 0.1 for electrons, against a measured 1.2 and 2.8 (Supardan and colleagues, 2019)."], "against_photoemission": "This very pair wasn't compared. In the check's Al₂O₃ on GaN, the insulator's conduction edge over the channel's valence edge is 0.13 eV above the median of 3 series of measurements (whose values span 0.8 eV), and the barrier for holes is within 0.1 eV of the median of 2 series of measurements (whose values span 0.8 eV). In the check's Al₀.₆₄Ti₀.₃₆O₁.₆₈ on GaN, the insulator's conduction edge over the channel's valence edge is 1.55 eV above one group's measured value, and the barrier for holes is 0.66 eV above one group's measured value. Nitrogen moves the valence edge, and this design may miss by another amount.", "quench_ps": 13.8, "partly_crystallised": false, "strongest_bragg_peak_of_the_cations": 0.261, "barriers_ev": {"electrons": 1.846, "holes": 0.476}, "r2scan_gap_at_one_k_point_ev": 1.859, "largest_force_left_ev_angstrom": 0.127, "structure_from_learned_potential": {"lattice_angstrom": [[9.567, 5.524, 0.0], [-9.567, 5.524, 0.0], [0.0, 0.0, 46.738]], "sites_fractional": [["Ga", 0.004, 0.5022, 0.599], ["Ga", 0.1696, 0.8358, 0.5992], ["Ga", 0.004, 0.0027, 0.6011], ["Ga", 0.1764, 0.3378, 0.6006], ["Ga", 0.3363, 0.6684, 0.5997], ["Ga", 0.3355, 0.1692, 0.5994], ["Ga", 0.5039, 0.5041, 0.6018], ["Ga", 0.676, 0.8383, 0.601], ["Ga", 0.5033, 1.0, 0.603], ["Ga", 0.6689, 0.3319, 0.5992], ["Ga", 0.8347, 0.6668, 0.5973], ["Ga", 0.8345, 0.1679, 0.5979], ["N", 0.1692, 0.6689, 0.5861], ["N", 0.3367, 0.0015, 0.5867], ["N", 0.1688, 0.168, 0.5863], ["N", 0.3384, 0.5033, 0.5864], ["N", 0.5055, 0.8355, 0.5876], ["N", 0.5041, 0.3372, 0.5873], ["N", 0.668, 0.6679, 0.5862], ["N", 0.8389, 0.0028, 0.586], ["N", 0.6664, 0.1657, 0.5858], ["N", 0.8358, 0.4984, 0.5857], ["N", 0.0034, 0.8362, 0.5866], ["N", 0.0064, 0.3364, 0.5871], ["Ga", 0.1673, 0.6671, 0.5444], ["Ga", 0.3346, 0.0004, 0.545], ["Ga", 0.1666, 0.1665, 0.5447], ["Ga", 0.3342, 0.5004, 0.5448], ["Ga", 0.5012, 0.8344, 0.5455], ["Ga", 0.5005, 0.3343, 0.545], ["Ga", 0.6657, 0.6666, 0.5447], ["Ga", 0.8339, 0.9997, 0.5446], ["Ga", 0.6657, 0.1658, 0.5445], ["Ga", 0.8335, 0.4992, 0.5441], ["Ga", 0.001, 0.8346, 0.5446], ["Ga", 0.0013, 0.3338, 0.5448], ["N", 0.0, 0.5, 0.531], ["N", 0.1667, 0.8333, 0.531], ["N", 0.0, 0.0, 0.531], ["N", 0.1667, 0.3333, 0.531], ["N", 0.3333, 0.6667, 0.531], ["N", 0.3333, 0.1667, 0.531], ["N", 0.5, 0.5, 0.531], ["N", 0.6667, 0.8333, 0.531], ["N", 0.5, 0.0, 0.531], ["N", 0.6667, 0.3333, 0.531], ["N", 0.8333, 0.6667, 0.531], ["N", 0.8333, 0.1667, 0.531], ["Ga", 0.0, 0.5, 0.4892], ["Ga", 0.1667, 0.8333, 0.4892], ["Ga", 0.0, 0.0, 0.4892], ["Ga", 0.1667, 0.3333, 0.4892], ["Ga", 0.3333, 0.6667, 0.4892], ["Ga", 0.3333, 0.1667, 0.4892], ["Ga", 0.5, 0.5, 0.4892], ["Ga", 0.6667, 0.8333, 0.4892], ["Ga", 0.5, 0.0, 0.4892], ["Ga", 0.6667, 0.3333, 0.4892], ["Ga", 0.8333, 0.6667, 0.4892], ["Ga", 0.8333, 0.1667, 0.4892], ["N", 0.1667, 0.6667, 0.4755], ["N", 0.3333, 1.0, 0.4755], ["N", 0.1667, 0.1667, 0.4755], ["N", 0.3333, 0.5, 0.4755], ["N", 0.5, 0.8333, 0.4755], ["N", 0.5, 0.3333, 0.4755], ["N", 0.6667, 0.6667, 0.4755], ["N", 0.8333, 1.0, 0.4755], ["N", 0.6667, 0.1667, 0.4755], ["N", 0.8333, 0.5, 0.4755], ["N", 0.0, 0.8333, 0.4755], ["N", 1.0, 0.3333, 0.4755], ["Ga", 0.1667, 0.6667, 0.4336], ["Ga", 0.3333, 1.0, 0.4336], ["Ga", 0.1667, 0.1667, 0.4336], ["Ga", 0.3333, 0.5, 0.4336], ["Ga", 0.5, 0.8333, 0.4336], ["Ga", 0.5, 0.3333, 0.4336], ["Ga", 0.6667, 0.6667, 0.4336], ["Ga", 0.8333, 1.0, 0.4336], ["Ga", 0.6667, 0.1667, 0.4336], ["Ga", 0.8333, 0.5, 0.4336], ["Ga", 0.0, 0.8333, 0.4336], ["Ga", 1.0, 0.3333, 0.4336], ["N", 0.0, 0.5, 0.4199], ["N", 0.1667, 0.8333, 0.4199], ["N", 0.0, 0.0, 0.4199], ["N", 0.1667, 0.3333, 0.4199], ["N", 0.3333, 0.6667, 0.4199], ["N", 0.3333, 0.1667, 0.4199], ["N", 0.5, 0.5, 0.4199], ["N", 0.6667, 0.8333, 0.4199], ["N", 0.5, 0.0, 0.4199], ["N", 0.6667, 0.3333, 0.4199], ["N", 0.8333, 0.6667, 0.4199], ["N", 0.8333, 0.1667, 0.4199], ["Ga", 0.0, 0.5, 0.378], ["Ga", 0.1667, 0.8333, 0.378], ["Ga", 0.0, 0.0, 0.378], ["Ga", 0.1667, 0.3333, 0.378], ["Ga", 0.3333, 0.6667, 0.378], ["Ga", 0.3333, 0.1667, 0.378], ["Ga", 0.5, 0.5, 0.378], ["Ga", 0.6667, 0.8333, 0.378], ["Ga", 0.5, 0.0, 0.378], ["Ga", 0.6667, 0.3333, 0.378], ["Ga", 0.8333, 0.6667, 0.378], ["Ga", 0.8333, 0.1667, 0.378], ["N", 0.1667, 0.6667, 0.3643], ["N", 0.3333, 1.0, 0.3643], ["N", 0.1667, 0.1667, 0.3643], ["N", 0.3333, 0.5, 0.3643], ["N", 0.5, 0.8333, 0.3643], ["N", 0.5, 0.3333, 0.3643], ["N", 0.6667, 0.6667, 0.3643], ["N", 0.8333, 1.0, 0.3643], ["N", 0.6667, 0.1667, 0.3643], ["N", 0.8333, 0.5, 0.3643], ["N", 0.0, 0.8333, 0.3643], ["N", 1.0, 0.3333, 0.3643], ["H", 0.3333, 1.0, 0.3425], ["H", 0.1667, 0.1667, 0.3425], ["H", 0.3333, 0.5, 0.3425], ["H", 0.5, 0.8333, 0.3425], ["H", 0.6667, 0.6667, 0.3425], ["H", 0.6667, 0.1667, 0.3425], ["H", 0.8333, 0.5, 0.3425], ["H", 0.0, 0.8333, 0.3425], ["H", 1.0, 0.3333, 0.3425], ["Ga", 0.997, 0.4988, 1.0], ["Ga", 0.1626, 0.8291, 0.9996], ["Ga", 0.9988, 0.9975, 0.0007], ["Ga", 0.1634, 0.3293, 0.0008], ["Ga", 0.3307, 0.6601, 0.0007], ["Ga", 0.3314, 0.165, 0.9974], ["Ga", 0.4993, 0.4964, 0.0034], ["Ga", 0.6634, 0.8297, 0.9996], ["Ga", 0.4955, 0.9964, 1.0], ["Ga", 0.6667, 0.3341, 0.0021], ["Ga", 0.8312, 0.6652, 0.0016], ["Ga", 0.8291, 0.1628, 0.9988], ["N", 0.166, 0.6652, 0.013], ["N", 0.3285, 0.9969, 0.0126], ["N", 0.1658, 0.1644, 0.0134], ["N", 0.33, 0.4955, 0.015], ["N", 0.4967, 0.8296, 0.0134], ["N", 0.4952, 0.3264, 0.0143], ["N", 0.6657, 0.6665, 0.0144], ["N", 0.831, 0.9973, 0.013], ["N", 0.6636, 0.163, 0.0136], ["N", 0.8337, 0.5, 0.015], ["N", 0.9992, 0.8315, 0.0142], ["N", 0.9962, 0.3309, 0.013], ["Ga", 0.1666, 0.6668, 0.0554], ["Ga", 0.3327, 0.0001, 0.055], ["Ga", 0.1674, 0.1665, 0.0553], ["Ga", 0.3326, 0.4995, 0.0563], ["Ga", 0.4999, 0.833, 0.0554], ["Ga", 0.4987, 0.3313, 0.0559], ["Ga", 0.6671, 0.6674, 0.0561], ["Ga", 0.8331, 0.9999, 0.0552], ["Ga", 0.6666, 0.1659, 0.0555], ["Ga", 0.8338, 0.5001, 0.0562], ["Ga", 0.0003, 0.8333, 0.0558], ["Ga", 0.9993, 0.333, 0.0552], ["N", 0.0, 0.5, 0.0693], ["N", 0.1667, 0.8333, 0.0693], ["N", 0.0, 0.0, 0.0693], ["N", 0.1667, 0.3333, 0.0693], ["N", 0.3333, 0.6667, 0.0693], ["N", 0.3333, 0.1667, 0.0693], ["N", 0.5, 0.5, 0.0693], ["N", 0.6667, 0.8333, 0.0693], ["N", 0.5, 0.0, 0.0693], ["N", 0.6667, 0.3333, 0.0693], ["N", 0.8333, 0.6667, 0.0693], ["N", 0.8333, 0.1667, 0.0693], ["Ga", 0.0, 0.5, 0.1111], ["Ga", 0.1667, 0.8333, 0.1111], ["Ga", 0.0, 0.0, 0.1111], ["Ga", 0.1667, 0.3333, 0.1111], ["Ga", 0.3333, 0.6667, 0.1111], ["Ga", 0.3333, 0.1667, 0.1111], ["Ga", 0.5, 0.5, 0.1111], ["Ga", 0.6667, 0.8333, 0.1111], ["Ga", 0.5, 0.0, 0.1111], ["Ga", 0.6667, 0.3333, 0.1111], ["Ga", 0.8333, 0.6667, 0.1111], ["Ga", 0.8333, 0.1667, 0.1111], ["N", 0.1667, 0.6667, 0.1248], ["N", 0.3333, 1.0, 0.1248], ["N", 0.1667, 0.1667, 0.1248], ["N", 0.3333, 0.5, 0.1248], ["N", 0.5, 0.8333, 0.1248], ["N", 0.5, 0.3333, 0.1248], ["N", 0.6667, 0.6667, 0.1248], ["N", 0.8333, 1.0, 0.1248], ["N", 0.6667, 0.1667, 0.1248], ["N", 0.8333, 0.5, 0.1248], ["N", 0.0, 0.8333, 0.1248], ["N", 1.0, 0.3333, 0.1248], ["Ga", 0.1667, 0.6667, 0.1667], ["Ga", 0.3333, 1.0, 0.1667], ["Ga", 0.1667, 0.1667, 0.1667], ["Ga", 0.3333, 0.5, 0.1667], ["Ga", 0.5, 0.8333, 0.1667], ["Ga", 0.5, 0.3333, 0.1667], ["Ga", 0.6667, 0.6667, 0.1667], ["Ga", 0.8333, 1.0, 0.1667], ["Ga", 0.6667, 0.1667, 0.1667], ["Ga", 0.8333, 0.5, 0.1667], ["Ga", 0.0, 0.8333, 0.1667], ["Ga", 1.0, 0.3333, 0.1667], ["N", 0.0, 0.5, 0.1804], ["N", 0.1667, 0.8333, 0.1804], ["N", 0.0, 0.0, 0.1804], ["N", 0.1667, 0.3333, 0.1804], ["N", 0.3333, 0.6667, 0.1804], ["N", 0.3333, 0.1667, 0.1804], ["N", 0.5, 0.5, 0.1804], ["N", 0.6667, 0.8333, 0.1804], ["N", 0.5, 0.0, 0.1804], ["N", 0.6667, 0.3333, 0.1804], ["N", 0.8333, 0.6667, 0.1804], ["N", 0.8333, 0.1667, 0.1804], ["Ga", 0.0, 0.5, 0.2223], ["Ga", 0.1667, 0.8333, 0.2223], ["Ga", 0.0, 0.0, 0.2223], ["Ga", 0.1667, 0.3333, 0.2223], ["Ga", 0.3333, 0.6667, 0.2223], ["Ga", 0.3333, 0.1667, 0.2223], ["Ga", 0.5, 0.5, 0.2223], ["Ga", 0.6667, 0.8333, 0.2223], ["Ga", 0.5, 0.0, 0.2223], ["Ga", 0.6667, 0.3333, 0.2223], ["Ga", 0.8333, 0.6667, 0.2223], ["Ga", 0.8333, 0.1667, 0.2223], ["N", 0.1667, 0.6667, 0.236], ["N", 0.3333, 1.0, 0.236], ["N", 0.1667, 0.1667, 0.236], ["N", 0.3333, 0.5, 0.236], ["N", 0.5, 0.8333, 0.236], ["N", 0.5, 0.3333, 0.236], ["N", 0.6667, 0.6667, 0.236], ["N", 0.8333, 1.0, 0.236], ["N", 0.6667, 0.1667, 0.236], ["N", 0.8333, 0.5, 0.236], ["N", 0.0, 0.8333, 0.236], ["N", 1.0, 0.3333, 0.236], ["H", 0.3333, 1.0, 0.2578], ["H", 0.1667, 0.1667, 0.2578], ["H", 0.3333, 0.5, 0.2578], ["H", 0.5, 0.8333, 0.2578], ["H", 0.6667, 0.6667, 0.2578], ["H", 0.6667, 0.1667, 0.2578], ["H", 0.8333, 0.5, 0.2578], ["H", 0.0, 0.8333, 0.2578], ["H", 1.0, 0.3333, 0.2578], ["Y", 0.992, 0.6277, 0.7201], ["N", 0.2665, 0.6458, 0.7494], ["O", 0.1435, 0.9457, 0.8404], ["O", 0.1654, 0.6608, 0.6907], ["Y", 0.8254, 0.2234, 0.7298], ["O", 0.0957, 0.5776, 0.8285], ["O", 0.1626, 0.0181, 0.9091], ["O", 0.828, 0.1638, 0.9591], ["O", 0.9514, 0.0492, 0.8286], ["O", 0.8217, 0.2999, 0.9057], ["Y", 0.3333, 0.2301, 0.9079], ["Al", 0.678, 0.169, 0.6533], ["N", 0.0841, 0.2908, 0.7525], ["N", 0.3673, 0.4563, 0.9123], ["Y", 0.9512, 0.4806, 0.8667], ["O", 0.4757, 0.1238, 0.7992], ["Al", 0.2931, 0.6379, 0.7109], ["O", 0.9977, 0.9997, 0.6409], ["Al", 0.3372, 0.0111, 0.6517], ["O", 0.7244, 0.0324, 0.8567], ["O", 0.9869, 0.291, 0.6968], ["O", 0.8445, 0.7383, 0.7862], ["O", 0.2725, 0.8308, 0.8028], ["Al", 0.7773, 0.5652, 0.7746], ["O", 0.3257, 0.0257, 0.6885], ["Al", 0.9785, 0.6547, 0.9458], ["N", 0.5965, 0.0813, 0.7479], ["O", 0.0596, 0.9579, 0.7607], ["O", 0.5504, 0.7583, 0.8944], ["O", 0.9401, 0.1333, 0.9042], ["Al", 0.6921, 0.5599, 0.7052], ["O", 0.1703, 0.1974, 0.6969], ["Al", 0.5781, 0.9089, 0.8755], ["O", 0.7864, 0.6266, 0.7382], ["Y", 0.3311, 0.3353, 0.8345], ["Al", 0.3854, 0.6127, 0.7704], ["O", 0.9779, 0.8374, 0.7101], ["O", 0.1897, 0.3286, 0.6397], ["O", 0.0014, 0.5184, 0.9601], ["Al", 0.491, 0.374, 0.7463], ["O", 0.8375, 0.6486, 0.6363], ["O", 0.4926, 0.5061, 0.6412], ["O", 0.2583, 0.4899, 0.7966], ["Al", 0.1539, 0.985, 0.9457], ["O", 0.9008, 0.4298, 0.7426], ["O", 0.3166, 0.6646, 0.6393], ["Y", 0.9987, 0.087, 0.7828], ["O", 0.8651, 0.8426, 0.8951], ["O", 0.5313, 0.4099, 0.7096], ["O", 0.8245, 0.1703, 0.6374], ["Al", 0.8396, 0.5041, 0.6512], ["O", 0.717, 0.3442, 0.8509], ["Al", 0.2346, 0.4275, 0.8837], ["O", 0.4914, 0.4897, 0.9642], ["O", 0.379, 0.1951, 0.7473], ["Y", 0.034, 0.0161, 0.8692], ["O", 0.6719, 0.3493, 0.9633], ["Y", 0.6957, 0.2903, 0.8051], ["Y", 0.3597, 0.3315, 0.6689], ["Al", 0.8874, 0.8247, 0.7495], ["O", 0.93, 0.2759, 0.8553], ["O", 0.8618, 0.5028, 0.7974], ["O", 0.2876, 0.4809, 0.7001], ["O", 0.3069, 0.1377, 0.9577], ["Y", 0.4865, 0.8186, 0.9369], ["Y", 0.3553, 0.0078, 0.8357], ["Al", 0.6025, 0.3596, 0.874], ["O", 0.0087, 0.5347, 0.6398], ["O", 0.9201, 0.664, 0.855], ["O", 0.6145, 0.4095, 0.7737], ["O", 0.7063, 0.3382, 0.6396], ["Al", 0.1404, 0.326, 0.7147], ["O", 0.8221, 0.5383, 0.6869], ["Al", 0.3412, 0.4823, 0.9494], ["Y", 0.6442, 0.1786, 0.9366], ["Y", 0.324, 0.6759, 0.8292], ["O", 0.6356, 0.0128, 0.9073], ["O", 0.4315, 0.2391, 0.8594], ["O", 0.1936, 0.8389, 0.6401], ["Y", 0.6554, 0.4977, 0.9358], ["O", 0.4933, 0.7492, 0.7927], ["O", 0.6924, 0.1588, 0.6903], ["Al", 0.2404, 0.3521, 0.7732], ["O", 0.49, 0.9878, 0.9604], ["Al", 0.8225, 0.1668, 0.8847], ["O", 0.9013, 0.6072, 0.9118], ["O", 0.3132, 0.9354, 0.7446], ["Al", 0.833, 0.6758, 0.8845], ["N", 0.8171, 0.1715, 0.7954], ["O", 0.8349, 0.6595, 0.9621], ["O", 0.8097, 0.9363, 0.753], ["Al", 0.8587, 0.1379, 0.8311], ["O", 0.0603, 0.6914, 0.7655], ["N", 0.5057, 0.0244, 0.6431], ["Y", 0.5147, 0.6976, 0.6633], ["O", 0.4527, 0.7801, 0.6999], ["O", 0.4084, 0.4697, 0.758], ["Al", 0.1741, 0.6742, 0.6531], ["Al", 0.5013, 0.5833, 0.885], ["O", 0.224, 0.2258, 0.797], ["O", 0.4269, 0.8739, 0.857], ["Al", 0.4462, 0.092, 0.7622], ["Y", 0.0232, 0.742, 0.8142], ["O", 0.1954, 0.2532, 0.8724], ["Y", 0.0036, 0.1855, 0.66], ["N", 0.369, 0.5319, 0.856], ["N", 0.6438, 0.5415, 0.885], ["O", 0.6761, 0.6925, 0.6899], ["Y", 0.4897, 0.9892, 0.7053], ["O", 0.008, 0.989, 0.9609], ["O", 0.1765, 0.3467, 0.9611], ["O", 0.3386, 0.6358, 0.9609], ["O", 0.3331, 0.1604, 0.639], ["O", 0.5555, 0.2868, 0.91], ["Y", 0.6519, 0.9571, 0.7763], ["Y", 0.1875, 0.0304, 0.722], ["Y", 0.8677, 0.8114, 0.6658], ["Y", 0.0409, 0.474, 0.7801], ["O", 0.1305, 0.8189, 0.9577], ["O", 0.1144, 0.4722, 0.8961], ["Y", 0.0029, 0.3448, 0.9343], ["Al", 0.2435, 0.7864, 0.7659], ["O", 0.6982, 0.8344, 0.64], ["Y", 0.8405, 0.9545, 0.9318], ["O", 0.6579, 0.8297, 0.9597]]}, "structure_after_r2scan": {"lattice_angstrom": [[9.567, 5.524, 0.0], [-9.567, 5.524, 0.0], [0.0, 0.0, 46.738]], "sites_fractional": [["Ga", 0.0037, 0.5024, 0.5992], ["Ga", 0.1695, 0.8357, 0.5994], ["Ga", 0.0035, 0.0026, 0.6012], ["Ga", 0.1756, 0.3372, 0.6008], ["Ga", 0.3357, 0.6681, 0.5998], ["Ga", 0.335, 0.1691, 0.5996], ["Ga", 0.5032, 0.5036, 0.602], ["Ga", 0.6754, 0.8381, 0.6012], ["Ga", 0.5028, 0.0006, 0.603], ["Ga", 0.6689, 0.3322, 0.5994], ["Ga", 0.8344, 0.6669, 0.5974], ["Ga", 0.8337, 0.1675, 0.5983], ["N", 0.1689, 0.6689, 0.5861], ["N", 0.336, 0.0014, 0.5866], ["N", 0.1686, 0.1679, 0.5863], ["N", 0.3378, 0.503, 0.5865], ["N", 0.5049, 0.8354, 0.5877], ["N", 0.5039, 0.337, 0.5874], ["N", 0.6677, 0.6677, 0.5863], ["N", 0.8384, 0.0028, 0.5861], ["N", 0.6666, 0.1664, 0.5858], ["N", 0.8357, 0.4987, 0.5857], ["N", 0.0032, 0.836, 0.5866], ["N", 0.0057, 0.3364, 0.5873], ["Ga", 0.1673, 0.6672, 0.5445], ["Ga", 0.3345, 0.0004, 0.5451], ["Ga", 0.1665, 0.1666, 0.5449], ["Ga", 0.3341, 0.5003, 0.545], ["Ga", 0.5012, 0.8344, 0.5456], ["Ga", 0.5005, 0.3343, 0.5452], ["Ga", 0.6656, 0.6666, 0.5449], ["Ga", 0.8339, 0.9997, 0.5447], ["Ga", 0.6657, 0.1659, 0.5446], ["Ga", 0.8335, 0.4993, 0.5442], ["Ga", 0.0011, 0.8346, 0.5447], ["Ga", 0.0014, 0.3338, 0.545], ["N", 0.0, 0.5, 0.531], ["N", 0.1667, 0.8333, 0.531], ["N", 0.0, 0.0, 0.531], ["N", 0.1667, 0.3333, 0.531], ["N", 0.3333, 0.6667, 0.531], ["N", 0.3333, 0.1667, 0.531], ["N", 0.5, 0.5, 0.531], ["N", 0.6667, 0.8333, 0.531], ["N", 0.5, 0.0, 0.531], ["N", 0.6667, 0.3333, 0.531], ["N", 0.8333, 0.6667, 0.531], ["N", 0.8333, 0.1667, 0.531], ["Ga", 0.0, 0.5, 0.4892], ["Ga", 0.1667, 0.8333, 0.4892], ["Ga", 0.0, 0.0, 0.4892], ["Ga", 0.1667, 0.3333, 0.4892], ["Ga", 0.3333, 0.6667, 0.4892], ["Ga", 0.3333, 0.1667, 0.4892], ["Ga", 0.5, 0.5, 0.4892], ["Ga", 0.6667, 0.8333, 0.4892], ["Ga", 0.5, 0.0, 0.4892], ["Ga", 0.6667, 0.3333, 0.4892], ["Ga", 0.8333, 0.6667, 0.4892], ["Ga", 0.8333, 0.1667, 0.4892], ["N", 0.1667, 0.6667, 0.4755], ["N", 0.3333, 1.0, 0.4755], ["N", 0.1667, 0.1667, 0.4755], ["N", 0.3333, 0.5, 0.4755], ["N", 0.5, 0.8333, 0.4755], ["N", 0.5, 0.3333, 0.4755], ["N", 0.6667, 0.6667, 0.4755], ["N", 0.8333, 1.0, 0.4755], ["N", 0.6667, 0.1667, 0.4755], ["N", 0.8333, 0.5, 0.4755], ["N", 0.0, 0.8333, 0.4755], ["N", 1.0, 0.3333, 0.4755], ["Ga", 0.1667, 0.6667, 0.4336], ["Ga", 0.3333, 1.0, 0.4336], ["Ga", 0.1667, 0.1667, 0.4336], ["Ga", 0.3333, 0.5, 0.4336], ["Ga", 0.5, 0.8333, 0.4336], ["Ga", 0.5, 0.3333, 0.4336], ["Ga", 0.6667, 0.6667, 0.4336], ["Ga", 0.8333, 1.0, 0.4336], ["Ga", 0.6667, 0.1667, 0.4336], ["Ga", 0.8333, 0.5, 0.4336], ["Ga", 0.0, 0.8333, 0.4336], ["Ga", 1.0, 0.3333, 0.4336], ["N", 0.0, 0.5, 0.4199], ["N", 0.1667, 0.8333, 0.4199], ["N", 0.0, 0.0, 0.4199], ["N", 0.1667, 0.3333, 0.4199], ["N", 0.3333, 0.6667, 0.4199], ["N", 0.3333, 0.1667, 0.4199], ["N", 0.5, 0.5, 0.4199], ["N", 0.6667, 0.8333, 0.4199], ["N", 0.5, 0.0, 0.4199], ["N", 0.6667, 0.3333, 0.4199], ["N", 0.8333, 0.6667, 0.4199], ["N", 0.8333, 0.1667, 0.4199], ["Ga", 0.0, 0.5, 0.378], ["Ga", 0.1667, 0.8333, 0.378], ["Ga", 0.0, 0.0, 0.378], ["Ga", 0.1667, 0.3333, 0.378], ["Ga", 0.3333, 0.6667, 0.378], ["Ga", 0.3333, 0.1667, 0.378], ["Ga", 0.5, 0.5, 0.378], ["Ga", 0.6667, 0.8333, 0.378], ["Ga", 0.5, 0.0, 0.378], ["Ga", 0.6667, 0.3333, 0.378], ["Ga", 0.8333, 0.6667, 0.378], ["Ga", 0.8333, 0.1667, 0.378], ["N", 0.1667, 0.6667, 0.3643], ["N", 0.3333, 1.0, 0.3643], ["N", 0.1667, 0.1667, 0.3643], ["N", 0.3333, 0.5, 0.3643], ["N", 0.5, 0.8333, 0.3643], ["N", 0.5, 0.3333, 0.3643], ["N", 0.6667, 0.6667, 0.3643], ["N", 0.8333, 1.0, 0.3643], ["N", 0.6667, 0.1667, 0.3643], ["N", 0.8333, 0.5, 0.3643], ["N", 0.0, 0.8333, 0.3643], ["N", 1.0, 0.3333, 0.3643], ["H", 0.3333, 1.0, 0.3425], ["H", 0.1667, 0.1667, 0.3425], ["H", 0.3333, 0.5, 0.3425], ["H", 0.5, 0.8333, 0.3425], ["H", 0.6667, 0.6667, 0.3425], ["H", 0.6667, 0.1667, 0.3425], ["H", 0.8333, 0.5, 0.3425], ["H", 0.0, 0.8333, 0.3425], ["H", 1.0, 0.3333, 0.3425], ["Ga", 0.9968, 0.4993, 0.9999], ["Ga", 0.1623, 0.8294, 0.9994], ["Ga", 0.9984, 0.9976, 0.0006], ["Ga", 0.1633, 0.3297, 0.0006], ["Ga", 0.3309, 0.6606, 0.0006], ["Ga", 0.3309, 0.1648, 0.9975], ["Ga", 0.499, 0.4965, 0.0032], ["Ga", 0.6633, 0.83, 0.9994], ["Ga", 0.4951, 0.9963, 0.9996], ["Ga", 0.6665, 0.3345, 0.0018], ["Ga", 0.8307, 0.6652, 0.0016], ["Ga", 0.8291, 0.1632, 0.9986], ["N", 0.1661, 0.6658, 0.013], ["N", 0.3283, 0.9968, 0.0126], ["N", 0.1655, 0.1647, 0.0134], ["N", 0.3299, 0.4958, 0.015], ["N", 0.4969, 0.83, 0.0134], ["N", 0.495, 0.3266, 0.0143], ["N", 0.6653, 0.6666, 0.0144], ["N", 0.831, 0.9977, 0.013], ["N", 0.6634, 0.1632, 0.0134], ["N", 0.8336, 0.5002, 0.015], ["N", 0.9991, 0.8317, 0.0142], ["N", 0.9961, 0.3315, 0.0129], ["Ga", 0.1666, 0.6669, 0.0552], ["Ga", 0.3326, 0.9999, 0.0548], ["Ga", 0.1673, 0.1666, 0.0552], ["Ga", 0.3325, 0.4995, 0.0562], ["Ga", 0.4999, 0.8331, 0.0552], ["Ga", 0.4987, 0.3313, 0.0558], ["Ga", 0.667, 0.6675, 0.0559], ["Ga", 0.8331, 0.9999, 0.0551], ["Ga", 0.6665, 0.1659, 0.0552], ["Ga", 0.8337, 0.5001, 0.0561], ["Ga", 0.0003, 0.8334, 0.0557], ["Ga", 0.9992, 0.333, 0.0551], ["N", 0.0, 0.5, 0.0693], ["N", 0.1667, 0.8333, 0.0693], ["N", 0.0, 0.0, 0.0693], ["N", 0.1667, 0.3333, 0.0693], ["N", 0.3333, 0.6667, 0.0693], ["N", 0.3333, 0.1667, 0.0693], ["N", 0.5, 0.5, 0.0693], ["N", 0.6667, 0.8333, 0.0693], ["N", 0.5, 0.0, 0.0693], ["N", 0.6667, 0.3333, 0.0693], ["N", 0.8333, 0.6667, 0.0693], ["N", 0.8333, 0.1667, 0.0693], ["Ga", 0.0, 0.5, 0.1111], ["Ga", 0.1667, 0.8333, 0.1111], ["Ga", 0.0, 0.0, 0.1111], ["Ga", 0.1667, 0.3333, 0.1111], ["Ga", 0.3333, 0.6667, 0.1111], ["Ga", 0.3333, 0.1667, 0.1111], ["Ga", 0.5, 0.5, 0.1111], ["Ga", 0.6667, 0.8333, 0.1111], ["Ga", 0.5, 0.0, 0.1111], ["Ga", 0.6667, 0.3333, 0.1111], ["Ga", 0.8333, 0.6667, 0.1111], ["Ga", 0.8333, 0.1667, 0.1111], ["N", 0.1667, 0.6667, 0.1248], ["N", 0.3333, 1.0, 0.1248], ["N", 0.1667, 0.1667, 0.1248], ["N", 0.3333, 0.5, 0.1248], ["N", 0.5, 0.8333, 0.1248], ["N", 0.5, 0.3333, 0.1248], ["N", 0.6667, 0.6667, 0.1248], ["N", 0.8333, 1.0, 0.1248], ["N", 0.6667, 0.1667, 0.1248], ["N", 0.8333, 0.5, 0.1248], ["N", 0.0, 0.8333, 0.1248], ["N", 1.0, 0.3333, 0.1248], ["Ga", 0.1667, 0.6667, 0.1667], ["Ga", 0.3333, 1.0, 0.1667], ["Ga", 0.1667, 0.1667, 0.1667], ["Ga", 0.3333, 0.5, 0.1667], ["Ga", 0.5, 0.8333, 0.1667], ["Ga", 0.5, 0.3333, 0.1667], ["Ga", 0.6667, 0.6667, 0.1667], ["Ga", 0.8333, 1.0, 0.1667], ["Ga", 0.6667, 0.1667, 0.1667], ["Ga", 0.8333, 0.5, 0.1667], ["Ga", 0.0, 0.8333, 0.1667], ["Ga", 1.0, 0.3333, 0.1667], ["N", 0.0, 0.5, 0.1804], ["N", 0.1667, 0.8333, 0.1804], ["N", 0.0, 0.0, 0.1804], ["N", 0.1667, 0.3333, 0.1804], ["N", 0.3333, 0.6667, 0.1804], ["N", 0.3333, 0.1667, 0.1804], ["N", 0.5, 0.5, 0.1804], ["N", 0.6667, 0.8333, 0.1804], ["N", 0.5, 0.0, 0.1804], ["N", 0.6667, 0.3333, 0.1804], ["N", 0.8333, 0.6667, 0.1804], ["N", 0.8333, 0.1667, 0.1804], ["Ga", 0.0, 0.5, 0.2223], ["Ga", 0.1667, 0.8333, 0.2223], ["Ga", 0.0, 0.0, 0.2223], ["Ga", 0.1667, 0.3333, 0.2223], ["Ga", 0.3333, 0.6667, 0.2223], ["Ga", 0.3333, 0.1667, 0.2223], ["Ga", 0.5, 0.5, 0.2223], ["Ga", 0.6667, 0.8333, 0.2223], ["Ga", 0.5, 0.0, 0.2223], ["Ga", 0.6667, 0.3333, 0.2223], ["Ga", 0.8333, 0.6667, 0.2223], ["Ga", 0.8333, 0.1667, 0.2223], ["N", 0.1667, 0.6667, 0.236], ["N", 0.3333, 1.0, 0.236], ["N", 0.1667, 0.1667, 0.236], ["N", 0.3333, 0.5, 0.236], ["N", 0.5, 0.8333, 0.236], ["N", 0.5, 0.3333, 0.236], ["N", 0.6667, 0.6667, 0.236], ["N", 0.8333, 1.0, 0.236], ["N", 0.6667, 0.1667, 0.236], ["N", 0.8333, 0.5, 0.236], ["N", 0.0, 0.8333, 0.236], ["N", 1.0, 0.3333, 0.236], ["H", 0.3333, 1.0, 0.2578], ["H", 0.1667, 0.1667, 0.2578], ["H", 0.3333, 0.5, 0.2578], ["H", 0.5, 0.8333, 0.2578], ["H", 0.6667, 0.6667, 0.2578], ["H", 0.6667, 0.1667, 0.2578], ["H", 0.8333, 0.5, 0.2578], ["H", 0.0, 0.8333, 0.2578], ["H", 1.0, 0.3333, 0.2578], ["Y", 0.9933, 0.6312, 0.7207], ["N", 0.2682, 0.6499, 0.7496], ["O", 0.1434, 0.9486, 0.8406], ["O", 0.1646, 0.6615, 0.6909], ["Y", 0.8245, 0.2255, 0.7301], ["O", 0.0944, 0.579, 0.8287], ["O", 0.1612, 0.0184, 0.9092], ["O", 0.828, 0.1644, 0.959], ["O", 0.952, 0.0527, 0.8289], ["O", 0.8198, 0.301, 0.9059], ["Y", 0.3309, 0.2311, 0.9076], ["Al", 0.677, 0.1699, 0.6536], ["N", 0.0826, 0.292, 0.7525], ["N", 0.3671, 0.4587, 0.9123], ["Y", 0.9503, 0.4827, 0.8666], ["O", 0.4766, 0.1264, 0.7996], ["Al", 0.2927, 0.6393, 0.7112], ["O", 0.9958, 0.9989, 0.6408], ["Al", 0.3367, 0.012, 0.652], ["O", 0.7237, 0.0328, 0.8564], ["O", 0.985, 0.2902, 0.6969], ["O", 0.8456, 0.7398, 0.7867], ["O", 0.2728, 0.8333, 0.8032], ["Al", 0.7772, 0.5667, 0.7751], ["O", 0.3239, 0.0262, 0.6887], ["Al", 0.976, 0.6545, 0.9459], ["N", 0.5967, 0.0827, 0.7483], ["O", 0.0592, 0.9596, 0.7611], ["O", 0.5507, 0.7599, 0.8944], ["O", 0.939, 0.1355, 0.9042], ["Al", 0.6927, 0.5621, 0.7058], ["O", 0.1689, 0.1981, 0.6972], ["Al", 0.5782, 0.9099, 0.8753], ["O", 0.7865, 0.6292, 0.7387], ["Y", 0.3276, 0.3355, 0.8347], ["Al", 0.3856, 0.6154, 0.7708], ["O", 0.9774, 0.8391, 0.7105], ["O", 0.1871, 0.3266, 0.6399], ["O", 0.9998, 0.5186, 0.9602], ["Al", 0.4907, 0.3766, 0.7467], ["O", 0.8375, 0.6493, 0.6364], ["O", 0.49, 0.5038, 0.6414], ["O", 0.2569, 0.4925, 0.7966], ["Al", 0.1523, 0.9856, 0.9457], ["O", 0.9007, 0.433, 0.7426], ["O", 0.3162, 0.6644, 0.6393], ["Y", 0.9985, 0.0891, 0.783], ["O", 0.8632, 0.8434, 0.8954], ["O", 0.5319, 0.4121, 0.7099], ["O", 0.8228, 0.1695, 0.6376], ["Al", 0.8401, 0.5056, 0.6516], ["O", 0.7158, 0.3465, 0.8514], ["Al", 0.234, 0.4299, 0.8838], ["O", 0.4902, 0.4895, 0.9642], ["O", 0.38, 0.1975, 0.7475], ["Y", 0.0319, 0.0161, 0.8692], ["O", 0.6712, 0.3496, 0.9632], ["Y", 0.696, 0.2922, 0.8057], ["Y", 0.3574, 0.3298, 0.6695], ["Al", 0.8874, 0.8258, 0.7502], ["O", 0.927, 0.2768, 0.8555], ["O", 0.8614, 0.5042, 0.7979], ["O", 0.2852, 0.4817, 0.7], ["O", 0.3054, 0.1367, 0.958], ["Y", 0.4854, 0.8178, 0.9363], ["Y", 0.3545, 0.0098, 0.8359], ["Al", 0.6005, 0.361, 0.8742], ["O", 0.0088, 0.5365, 0.6399], ["O", 0.9196, 0.6668, 0.8553], ["O", 0.6143, 0.4118, 0.7741], ["O", 0.7072, 0.34, 0.6397], ["Al", 0.1389, 0.327, 0.7149], ["O", 0.8231, 0.542, 0.6872], ["Al", 0.3405, 0.4832, 0.9493], ["Y", 0.6428, 0.1795, 0.9364], ["Y", 0.3221, 0.6769, 0.8296], ["O", 0.6392, 0.016, 0.907], ["O", 0.4298, 0.2413, 0.8596], ["O", 0.1941, 0.839, 0.6402], ["Y", 0.654, 0.4981, 0.9355], ["O", 0.4928, 0.7518, 0.7932], ["O", 0.6906, 0.16, 0.6905], ["Al", 0.2391, 0.3546, 0.7733], ["O", 0.4905, 0.9869, 0.9602], ["Al", 0.8187, 0.1666, 0.8848], ["O", 0.9003, 0.6084, 0.9119], ["O", 0.3131, 0.9383, 0.745], ["Al", 0.8314, 0.677, 0.8847], ["N", 0.8188, 0.1754, 0.7954], ["O", 0.8328, 0.6586, 0.9623], ["O", 0.8074, 0.9356, 0.7535], ["Al", 0.8584, 0.1402, 0.8311], ["O", 0.0604, 0.6936, 0.7657], ["N", 0.5051, 0.0265, 0.6429], ["Y", 0.5133, 0.6956, 0.6638], ["O", 0.4512, 0.7809, 0.6994], ["O", 0.4071, 0.4719, 0.7581], ["Al", 0.1747, 0.6747, 0.6534], ["Al", 0.5006, 0.5846, 0.8849], ["O", 0.2228, 0.2282, 0.797], ["O", 0.4264, 0.876, 0.8573], ["Al", 0.4472, 0.0947, 0.7626], ["Y", 0.0233, 0.7447, 0.8145], ["O", 0.1931, 0.2541, 0.8728], ["Y", 0.0015, 0.1844, 0.6606], ["N", 0.3683, 0.5329, 0.8561], ["N", 0.6426, 0.5424, 0.8851], ["O", 0.6763, 0.694, 0.6902], ["Y", 0.4885, 0.9905, 0.706], ["O", 0.0066, 0.9897, 0.9609], ["O", 0.1753, 0.3483, 0.961], ["O", 0.3397, 0.6376, 0.961], ["O", 0.3315, 0.1603, 0.6391], ["O", 0.5529, 0.2864, 0.9099], ["Y", 0.6515, 0.9593, 0.7769], ["Y", 0.1873, 0.0321, 0.7227], ["Y", 0.868, 0.8117, 0.6663], ["Y", 0.0395, 0.4754, 0.7805], ["O", 0.128, 0.819, 0.9579], ["O", 0.1141, 0.4751, 0.8963], ["Y", 0.0017, 0.3459, 0.9338], ["Al", 0.2438, 0.7891, 0.7663], ["O", 0.6957, 0.8323, 0.64], ["Y", 0.8393, 0.9574, 0.9316], ["O", 0.6573, 0.8307, 0.9596]]}, "definitions": "The barrier for holes is the channel's valence edge less the insulator's, and that for electrons is the insulator's conduction edge less the channel's. By our own rule, the glass's valence edge passes over one filled level for every 20 anions, which in oxides usually puts it 0.2 to 0.7 eV under the highest, and with nitrogen can put it further. Its conduction edge passes over up to as many empty levels that are spread over fewer than ten atoms.", "run_times": ["r²SCAN and HSE06 on the channel's crystal (4 atoms): 11 s on 16 vCPUs (Intel Xeon).", "melt, quench and vibrations of the glass with PET-MAD, 6 runs (112 atoms): 2,210 to 2,856 s each on 4 vCPUs (AMD EPYC).", "r²SCAN relaxation of the glass in the DFT code, 6 runs (112 atoms): 178 to 834 s each on 16 vCPUs (AMD EPYC, Intel Xeon).", "levels of the glass in the DFT code, once with HSE06 and twice with dielectric-dependent PBE0, 6 runs (112 atoms): 197 to 397 s each on 16 vCPUs (AMD EPYC, Intel Xeon).", "melt and quench of the insulator on the channel with PET-MAD, 10 runs (293 atoms): 1,160 to 1,787 s each on 16 vCPUs (AMD EPYC, Intel Xeon).", "r²SCAN relaxation of the stack in the DFT code, 10 runs (383 atoms): 338 to 972 s each on 16 vCPUs (AMD EPYC, Intel Xeon)."]}